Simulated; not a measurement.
{"defect": "a vacancy of O", "place": "0.6 Å into the amorphous SiO₂ from interface 1, Si(110) under nitrided SiO₂", "stack": "nitrided SiO₂ on Si(110)", "series": ["the vacancy at site 220 in a stack of nitrided SiO₂ on Si(110), and in stacks of the same bonding, by the channel's share of Ge"], "model": "The clean cell has 235 atoms and is 10.9 × 11.5 Å in the plane. It repeats 19 Å of Si and 13 Å of amorphous SiO₂, with no vacuum. In the plane the Si has r²SCAN's lattice constant (a = 5.444 Å). The film is one small, fully bonded network of about 2.3 g/cm³, which stands in for the glass. It has five N atoms near interface 1 and three near interface 2, but its band edges and permittivity are taken as the pure oxide's. The channel's atoms with one, two and three bonds to O or N number 11, 0 and 0 at interface 1, and 10, 0 and 1 at interface 2. The cell is one of 48 networks that were annealed by switching bonds under a model of springs, with four H atoms on chosen sorts of site. The learned potential PET-MAD relaxed the lowest, and r²SCAN chose among eight for a low energy, a clean gap, a small field in the channel and a usual density. The cell was aged until 47 anneals and pushes with PET-MAD proposed nothing that r²SCAN put 0.01 eV lower. r²SCAN then relaxed its atoms and its period. A real interface has many local structures, and this is only one.", "method": "Plane-wave PAW DFT in our DFT code, with waves that fade out about a cutoff of 510 eV and end at 561, the one k-point (¼, ¼, ¼) and 0.01 eV of Gaussian smearing. The meta-GGA r²SCAN and the screened hybrid HSE06 each relaxed all the atoms, at a fixed lattice. The learned potential PET-MAD, which knows no charge, relaxed 46 starts near this site and proposed 10 forms. Rough neutral single points, and then the relaxed states' orbitals, suggested which charges could be stable with the Fermi level between about -1.6 and 2.7 eV on HSE06's scale below. No charge past ±4 was tried, nor past ±2 in a cell that differs from the clean one only by an O atom or an added H. r²SCAN relaxed the likeliest forms, and some that were built by rule, with the charge +2, +1 or 0. In each charge that it held, it also relaxed any new form among the lowest two that another learned potential found from those forms and 32 or more distortions. That search had two rounds, whose starts and forms are counted together, repeats included. The second had more and other distortions, and handed up to twice as many forms to r²SCAN. HSE06 relaxed the lowest of them and further starts, with the charge 0. Each charge's lowest state was then solved again, in every functional, with a free spin and a search for lower electronic states. A charge counts only if it stays at the defect. Its periodic images are removed by this study's own solution of Komsa and Pasquarello's model, with a Gaussian charge and a fitted dipole between layers of calculated permittivity, lined up at the far atoms. As a check, HSE06 relaxed each state again in a cell of twice the area, without that search. A layer's band edges are calculated apart, in the same functional on a k-mesh, and lined up by the potential at its inner atoms. They are the bulk material's, and lack a thin layer's confinement, though a monolayer's are those of the lone sheet. A crystal's have r²SCAN's shift from spin–orbit coupling, which nothing else has, and a glass's lie in the tails of its bands. No energy has vibrations or temperature.", "known_errors": "Against 10 measured levels of dangling bonds at Si and SiC under SiO₂, HSE06 was 0.58 eV off on average (28% of the gap). That failed our check, as it did no better between like cases than predicting no change. On Si its +1/0 levels were on average 0.31 eV too low (28%), and its 0/−1 levels 0.13 eV too high (12%). On SiC those of a C adatom over a second-layer C, which may not be the measured centre, were 2.01 eV too high (62%). Against 46 measured levels of main-group defects in bulk crystals, placed in the middle of such stacks' channels, HSE06 gave a value for 43, and was 0.13 eV off on average (7% of the gap). That missed our marks, but beat predicting no change between like cases. Against 24 measured levels of transition metals placed likewise, HSE06 was 0.18 eV off on average (13% of the gap). That passed our check. Against 9 measured levels in insulators, which are less surely assigned, HSE06 gave a value for 7, and was 0.54 eV off on average (8% of the insulator's calculated gap), mostly too low. That missed our marks, but beat predicting no change between like cases. Against 36 measured valence offsets at insulators, HSE06 was 0.73 eV off on average (36% of their size), mostly too low. That missed our marks, but beat predicting no change between like cases. HSE06's isotropic hyperfine couplings were a median of 22% from 9 measured ones. That missed our marks, but beat predicting no change between like cases. A 4×4 k-mesh moved r²SCAN's formation energies of seven defects by up to 0.03 eV (about 1%) in a stack on Si that is 12 Å wide, and a Si vacancy's by 0.18 eV (about 5%) in one of 11 Å. The search for forms had one round unless the method says two, and it can miss a lower one, above all in a glass. After one round, a harder search put some charge over 0.1 eV lower in r²SCAN in 18 of 70 random defects, by 0.55 eV on average (19% of those formation energies) and up to 1.3. After two, a third round did so in 8 of 50 others, by 0.47 eV on average (23% of those formation energies) and up to 1.0. A state with fewer than two unpaired electrons had our DFT code's light search for lower electronic states, and its standard one lowered none of 180 such states. In 139 defects, VASP's r²SCAN levels on the same structures differed by 0.02 eV on average (0.8% of the first layer's HSE06 gap).", "notes": ["Other charges were tried only in r²SCAN, which gave none that HSE06 took up. This cell can't show a shallow level.", "The defect may have further levels in its own layer's wider gap, since a charge whose orbital lies in the bands of Si can't be kept on it here."], "conventions": "Edges, levels and orbitals count from each functional's own valence edge of Si, where that layer comes nearest to the defect. A formation energy has the Fermi level there, and exchanges atoms with O₂ molecules. Atoms keep their numbers in the clean stack. The near atoms' places count from the defect's centre, with z across the layers. Each is at its periodic image nearest that, so a bond may cross the cell's edge. An IAO charge is an atom's charge in our DFT code's intrinsic atomic orbitals.", "the_site_in_the_clean_stack_in_HSE06": {"atoms": [{"atom": "O220", "bonds_angstrom": ["Si 1.621", "Si 1.646"], "bond_angles_degrees": [143.4], "iao_charge": -0.91}], "distances_between_its_neighbours_angstrom": [3.1]}, "band_edges_eV": {"HSE06": {"Si": {"valence": 0.0, "conduction": 1.13}, "amorphous SiO₂": {"valence": -3.49, "conduction": 3.98}}, "HISS": {"Si": {"valence": 0.0, "conduction": 1.41}, "amorphous SiO₂": {"valence": -3.95, "conduction": 4.59}}, "TASK": {"Si": {"valence": 0.0, "conduction": 1.0}, "amorphous SiO₂": {"valence": -3.28, "conduction": 5.21}}, "r²SCAN": {"Si": {"valence": 0.0, "conduction": 0.76}, "amorphous SiO₂": {"valence": -2.91, "conduction": 3.45}}, "G₀W₀ from HSE06, in the bulk crystal, on HSE06's scale, with no like correction to the defect's levels": {"known_error": "G₀W₀'s edges aren't shown to be better than the hybrids'. It has no vertex terms or vibrations, its gap of Si is 1.41 eV, or 26% over the 1.12 measured at room temperature, and a start from r²SCAN made seven crystals' gaps 6 to 15% narrower.", "Si": {"valence": -0.55, "conduction": 0.86}}}, "lowest held charges as the Fermi level rises through the gap of Si": {"HSE06": ["0"], "HISS": ["0"], "TASK": ["0"], "r²SCAN": ["0"]}, "charge_states": [{"charge": "0", "formation_energy_eV": {"HSE06": 4.23, "HISS": 4.61, "r²SCAN": 4.39}, "in_HSE06": {"net_spin_moment_mu_B": 0, "atoms": [{"atom": "Si150", "bonds_angstrom": {"O176": 1.625, "N127": 1.753, "N123": 1.792, "Si114": 2.438}, "bond_angles_degrees": [98.5, 106.6, 107.7, 109.5, 115.6, 119.1], "iao_charge": 1.3, "iao_charge_in_the_clean_stack": 1.64}, {"atom": "Si114", "bonds_angstrom": {"Si116": 2.338, "Si120": 2.352, "Si103": 2.368, "Si150": 2.438}, "bond_angles_degrees": [98.3, 99.5, 104.1, 104.2, 107.3, 140.5], "iao_charge": -0.2, "iao_charge_in_the_clean_stack": 0.48}], "distances_across_the_defect_angstrom": {"Si150–Si114": 2.44}, "new_bonds_angstrom": {"Si114–Si150": 2.44}, "largest_move_of_a_host_atom_angstrom": {"within 5 Å": 0.38, "beyond": 0.11}, "included_correction_for_periodic_images_eV": 0.0, "near_atoms_angstrom": {"Si114": [0.6, -0.16, -1.14], "Si150": [0.32, -0.1, 1.29], "O176": [-0.64, -1.33, 1.75], "N127": [-0.28, 1.36, 2.04], "N123": [2.04, -0.25, 1.75], "N126": [-2.5, 1.26, 0.26], "Si143": [-1.34, 2.29, 1.02], "Si116": [1.96, 1.72, -1.36], "O222": [-2.31, -1.86, -0.2], "Si120": [1.98, -2.06, -1.32], "Si153": [-2.13, -1.89, 1.42], "Si103": [-0.69, -0.19, -3.12], "O182": [-0.52, 3.19, -0.07], "O189": [2.84, 1.75, 0.03], "Si142": [2.79, 1.33, 1.58], "Si157": [2.84, -1.79, 1.42], "O231": [3.18, -1.87, -0.17]}}, "change of HSE06's formation energy in a cell of twice the area, eV": 0.0}], "to_add_to_HSE06's_formation_energies_eV": {"with O from amorphous SiO₂ that is in equilibrium with the element Si": -4.29}, "charges_tried_and_not_held": {"r²SCAN": {"+2": "a hole lay in the stack's own filled states, wholly or in part", "+1": "a hole lay in the stack's own filled states, wholly or in part"}}, "agreement_of_the_functionals": {"formation_energies_of_one_sign": "1 of 1"}, "run_times": ["r²SCAN relaxation in our DFT code, 8 runs (234 to 235 atoms): 43 to 365 s each on 16 vCPUs (AMD EPYC, AMD EPYC 9755, Intel Xeon).", "search of the defect's forms with the learned potential PET-MAD, 2 runs (234 atoms): 209 to 291 s each on 16 vCPUs (AMD EPYC, Intel Xeon).", "r²SCAN single point with a search for lower states in our DFT code, 2 runs (234 to 235 atoms): 89 to 182 s each on 16 vCPUs (AMD EPYC, Intel Xeon).", "r²SCAN rough single points on the proposed forms in our DFT code, 4 runs (234 atoms): 31 to 267 s each on 16 vCPUs (Intel Xeon, Intel Xeon 6975P-C).", "relaxations with a learned potential, and not DFT, 2 runs (234 atoms): 6 to 8 s each on one shared H100.", "HSE06 relaxation in our DFT code, 2 runs (234 to 235 atoms): 224 to 395 s each on 16 vCPUs (AMD EPYC, Intel Xeon).", "HSE06 single point with a search for lower states in our DFT code (235 atoms): 28 s on one H200.", "HSE06 single point with a search for lower states in our DFT code (234 atoms): 550 s on 32 vCPUs (AMD EPYC).", "HISS single point with a search for lower states in our DFT code (234 atoms): 1,020 s on 32 vCPUs (Intel Xeon).", "HISS single point with a search for lower states in our DFT code (235 atoms): 48 s on one H100.", "TASK single point with a search for lower states in our DFT code, 2 runs (234 to 235 atoms): 95 to 136 s each on 16 vCPUs (AMD EPYC).", "HSE06 relaxation in our DFT code (470 atoms): 34 s on one H200.", "HSE06 relaxation in our DFT code (469 atoms): 1,612 s on 32 vCPUs (Intel Xeon)."]}